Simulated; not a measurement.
{"formula": "Cu2ZnSn0.5Ge0.5S4", "space_group": "I-4", "property": "random alloy", "of": {"alloy": "Cu2ZnSn1-xGexS4", "x": 0.5}, "method": {"name": "r²SCAN on a special quasirandom cell of 128 atoms, at 0 K and without the entropy of mixing; the gap is HSE06's without spin–orbit coupling, self-consistent on one k-point, plus what a dense mesh adds in the end members, and with degenerate band edges averaged", "program": "The DFT code, and icet 4.0 for the arrangement", "known_error": "In our tests on 80 compounds of Cu or Ag, HSE06 missed the measured gap by 0.35 eV on average, and was usually too narrow; in 15 alloys, mostly of tetrahedral semiconductors, its bowing was 0.2 eV off on average."}, "notes": ["In our tests two codes' mixing energies differed by up to 1.3 meV per atom, which here would be 0.04 eV in the interaction parameter.", "The distances are means over each shared site's 4 nearest atoms.", "The formation energy is relative to fcc Cu, hcp Zn, diamond Ge, grey Sn and orthorhombic S₈.", "Coordinates of k are in the reciprocal axes of the conventional cell."], "values": {"band_gap_eV": 1.56, "band_gap_with_spin_orbit_eV": 1.55, "gap_type": "direct", "valence_top_at": "Γ", "conduction_bottom_at": "Γ", "gaps_to_the_conduction_edge_at_other_points_eV": {"zone-boundary point k = (0.5, 0.5, 0)": 1.86}, "bowing_at_this_x_eV": 0.2, "end_members_gaps_in_this_structure_eV": {"Cu2ZnSnS4": 1.31, "Cu2ZnGeS4": 1.91}, "mixing_energy_meV_per_atom": 2.4, "interaction_parameter_eV_per_shared_site": 0.076, "formation_energy_eV_per_atom": -0.568, "density_g_per_cm3": 4.51, "volume_Å3_per_atom": 19.17, "volume_above_vegards_law_percent": 0.0, "mean_nearest_neighbour_distances_Å": {"Sn–S": 2.43, "Ge–S": 2.26}}, "measured": ["Measured on undoped Cu2ZnSn0.5Ge0.5S4 (alloy, I-4): band gap 1.94 eV (UV-vis diffuse reflectance).", "Measured on undoped Cu2ZnSn0.5Ge0.5S4 (alloy, I-4): band gap 1.9 eV (spectroscopic ellipsometry at room temperature)."], "structure": {"cell": {"a": 5.359, "c": 10.679}, "sites": [["Cu", "2a", 0, 0, 0], ["Cu", "2c", 0, 0.5, 0.25], ["Zn", "2b", 0, 0, 0.5], [{"Sn": 0.5, "Ge": 0.5}, "2d", 0, 0.5, 0.75], ["S", "8g", 0.2498, 0.2573, 0.376]], "relaxed_in": "r²SCAN", "starting_structure": "one between the relaxed Cu2ZnSnS4 and Cu2ZnGeS4, both begun in the structure of Cu2ZnSnS4, which is a measured one from the Crystallography Open Database"}, "ground_state": {"method": "r²SCAN", "program": "dft", "energy_above_hull_meV_per_atom": 5}, "notes_on_the_results": {"notes": ["The structure is the supercell's average, in Cu2ZnSnS4's symmetry, and the atoms lie up to 0.10 Å from its sites. A learned potential took the relaxation's first steps, and DFT finished it."]}, "run_times": {"this_property": ["r²SCAN single point, 4 runs (8 atoms): from 7 s (75 k-points, spin-polarised) to 12 s (245 k-points) on 4 vCPUs, summing to 35 s.", "r²SCAN relaxation (8 atoms, 128 k-points, 4 steps): 16 s on 4 vCPUs (Intel Xeon Platinum 8488C).", "r²SCAN single point with band energies, 2 runs (8 atoms, 128 k-points): 10 s (bands at 3 k-points) and 25 s (bands at 126 k-points) on 4 vCPUs (AMD EPYC).", "r²SCAN+SOC single point with band energies (8 atoms, 75 k-points, bands at 8 k-points): 20 s on 4 vCPUs (AMD EPYC).", "The learned potential PET-MAD, first guess at the structure, which DFT may not use (8 atoms): 12 s on 4 vCPUs (AMD EPYC).", "r²SCAN single point, 4 runs (8 atoms): from 11 s (75 k-points, spin-polarised) to 17 s (128 k-points) on 4 vCPUs (AMD EPYC), summing to 54 s.", "r²SCAN relaxation (8 atoms, 75 k-points, 5 steps): 10 s on 4 vCPUs (AMD EPYC).", "r²SCAN relaxation (128 atoms, 2×2×2 k-mesh, 4 steps): 2.2 min on 16 vCPUs (AMD EPYC).", "r²SCAN single point with band energies, 4 runs (8 atoms): from 6 s (75 k-points, bands at 3 k-points) to 15 s (75 k-points, bands at 80 k-points) on 4 vCPUs (AMD EPYC), summing to 35 s.", "r²SCAN single point with band energies (128 atoms, 1 k-point, bands at 2 k-points): 45 s on 16 vCPUs (AMD EPYC).", "The learned potential PET-MAD, relaxations of the shaken end members, with the choice of their supercell (128 atoms): 69 s on 4 vCPUs (AMD EPYC).", "HSE06 single point with band energies, 4 runs (8 atoms, bands at 2 k-points): from 15 s (16 k-points) to 22 s (5×5×5 k-mesh) on 16 vCPUs (AMD EPYC), summing to 73 s.", "icet and the learned potential PET-MAD, search for a special quasirandom structure, and its relaxation to start DFT from (128 atoms): 45 s on 4 vCPUs (AMD EPYC).", "r²SCAN+SOC single point with band energies, 2 runs (8 atoms, 16 k-points, bands at 2 k-points): 17 to 19 s each on 4 vCPUs (AMD EPYC).", "HSE06 single point with unfolded bands (128 atoms, 1 k-point, bands at 2 k-points): 46 min on 32 vCPUs (AMD EPYC).", "Together these used 26 vCPU-hours.", "Of these, the runs added for a random alloy's supercell (methods run: r²SCAN, a learned potential, HSE06, r²SCAN+SOC) used 26 vCPU-hours.", "A calculation may also rest on runs that weren't added for it.", "Its runs, timed or not, include those on its pure end members."]}}